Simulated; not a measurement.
{"formula": "MgCo5(P2O7)4", "space_group": "P-1", "property": "effective masses", "method": {"name": "r²SCAN+U without spin–orbit coupling or phonons, as the bare bands' conductivity masses, averaged over each edge's carriers at 300 K", "program": "The DFT code and BoltzTraP2 26.3.1"}, "notes": ["A carrier's mass is the harmonic mean over directions.", "The distance to the next band is the least at one k-point, among the states within 0.1 eV of the edge.", "The moments are held in their order, which a real crystal may have lost at 300 K. Another order, even of nearly the same energy, can halve or double a heavy mass.", "Values are capped at 50 mₑ. A heavier mass is only rough, and the interpolation's noise can make it far too light.", "These masses can depend strongly on the U, and with the same U two codes differed by a quarter in one of our tests. Real carriers in such a crystal may hop as small polarons, which are left out.", "The remaining notes are on the crystal's structure and ground state.", "In our tests on oxides, the gap in r²SCAN with a U missed measured ones by 0.5 eV on average, and was about as often too wide as too narrow.", "r²SCAN+U can choose the wrong magnetic order, or give one to a crystal that really has none."], "caution": "Some of these results are doubtful; see the notes after them.", "structure": {"cell": {"a": 7.196, "b": 7.896, "c": 9.986, "alpha": 71.89, "beta": 89.13, "gamma": 86.81}, "sites": [["Mg", "1a", 0, 0, 0], ["Co", "1b", 0, 0, 0.5], ["Co", "2i", 0.2356, 0.3487, 0.4385], ["Co", "2i", 0.2701, 0.3735, 0.8983], ["P", "2i", 0.007, 0.2702, 0.1912], ["P", "2i", 0.2321, 0.049, 0.7538], ["P", "2i", 0.3087, 0.6876, 0.1966], ["P", "2i", 0.3378, 0.7046, 0.4839], ["O", "2i", 0.0652, 0.9113, 0.8251], ["O", "2i", 0.0936, 0.2072, 0.3409], ["O", "2i", 0.1595, 0.6044, 0.8159], ["O", "2i", 0.1479, 0.1473, 0.6039], ["O", "2i", 0.1491, 0.3234, 0.077], ["O", "2i", 0.198, 0.1658, 0.8512], ["O", "2i", 0.2136, 0.8638, 0.4874], ["O", "2i", 0.1796, 0.5374, 0.2676], ["O", "2i", 0.2049, 0.85, 0.107], ["O", "2i", 0.2429, 0.528, 0.5382], ["O", "2i", 0.4043, 0.7312, 0.3276], ["O", "2i", 0.411, 0.9521, 0.7565], ["O", "2i", 0.4838, 0.2939, 0.4345], ["O", "2i", 0.471, 0.6227, 0.1238]], "relaxed_in": "r²SCAN+U (U = 2.3 eV on Co)", "starting_structure": "a calculated one from the Materials Project"}, "values": {"electron_mass_mₑ": "over 50", "electron_masses_by_direction_mₑ": {"along b": "over 50", "at 27° from [10−1]": "over 50", "at 18° from [101]": "over 50"}, "electron_density_of_states_mass_mₑ": 15, "effective_density_of_conduction_states_at_300_K_per_cm3": 1.4e+21, "distance_to_the_next_conduction_band_of_its_spin_eV": 0.35, "hole_mass_mₑ": "over 50", "hole_masses_by_direction_mₑ": {"along b": 37, "at 17° from [10−1]": "over 50", "at 17° from [101]": "over 50"}, "hole_density_of_states_mass_mₑ": 12, "effective_density_of_valence_states_at_300_K_per_cm3": 1.1e+21, "distance_to_the_next_valence_band_of_its_spin_eV": 0.41}, "ground_state": {"method": "r²SCAN+U", "program": "dft", "energy_above_hull_meV_per_atom": 100, "magnetic_order": "antiferromagnetic", "kind_of_order_is_decided_in_this_method": false}, "notes_on_the_results": {"notes": ["Electrons: 190 mₑ along b, 3300 at 27° from [10−1] and 44000 at 18° from [101], with a harmonic mean of 550. Their density-of-states mass, with all bands and valleys, is 14.8 mₑ. At the edge's own wavevector, the next band of its spin lies 0.37 eV higher. Among the states within 0.1 eV of the edge, that vertical distance falls to about 0.35 eV.", "Holes: 36.6 mₑ along b, 990 at 17° from [10−1] and 5500 at 17° from [101], with a harmonic mean of 110. Their density-of-states mass, with all bands and valleys, is 12.4 mₑ. At the edge's own wavevector, the next band of its spin lies 0.44 eV lower. Among the states within 0.1 eV of the edge, that vertical distance falls to about 0.41 eV.", "The gap of these bands, 0.23 eV, is well under HSE06's, 0.39, but HSE06 can overstate the gaps of such compounds, so either may be the nearer.", "The real crystal may be a metal, without these band edges.", "The magnetic cell is twice as large as the crystal's primitive cell. That folds the bands, so the next band can be the same one, brought from another wavevector."], "on_the_method": {"known_error": "We have no test on magnets or on bands as narrow as its electrons' and holes', whose masses depend strongly on the functional and the U, and whose real carriers often hop as small polarons."}}, "run_times": {"this_property": ["r²SCAN+U single point with band energies, 6 runs (84 atoms, 48 k-points, spin-polarised): from 2.8 min (bands at 31 k-points) to 28 min (bands at 160 k-points) on 16 vCPUs (Intel Xeon), summing to 62 min.", "BoltzTraP2, band interpolation and Boltzmann transport (84 atoms, 12 bands, 31 irreducible k-points): 4 s on 4 vCPUs (AMD EPYC).", "Together these used 17 vCPU-hours."]}}